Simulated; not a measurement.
{"material": "amorphous Si₄₉Al₃₄Mg₁₇ oxide", "nominal_atomic_percent": {"Al": 12.78, "Mg": 6.39, "O": 62.41, "Si": 18.42}, "how_its_cells_were_made": "The learned potential PET-MAD-S 1.6 cooled 6 melts of about 97 atoms (starting temperature 3600 to 4300 K) at 80 to 94 K/ps, with its pressure corrected to DFT's, to 45% of their starting temperature, and then to 300 K in a few ps. VASP, in r²SCAN+rVV10 without spin, then relaxed each glass's atoms and volume at 0 K. Springs kept the hot anions from pairing. So fast a quench leaves more disorder than a real glass has, and the composition may really crystallise or unmix.", "cell": "Number 4 of 6. One cell's values scatter about the glass's.", "atoms_in_the_cell": {"Al": 12, "Mg": 6, "O": 60, "Si": 18}, "structure": {"method": "A learned potential's quench, last relaxed in r²SCAN+rVV10 by our DFT code.", "cubic_cell_side_angstrom": 10.592, "positions_angstrom": {"Al": [[3.3, 8.59, 6.82], [3.6, 4.77, 9.1], [2.89, 2.87, 3.79], [9.51, 8.37, 10.46], [2.83, 6.2, 2.18], [1.9, 0.15, 4.87], [9.67, 4.66, 7.78], [3.2, 10.4, 2.55], [10.07, 1.02, 3.66], [5.21, 4.35, 3.73], [1.32, 8.48, 3.9], [8.95, 5.84, 4.03]], "Mg": [[9.12, 9.49, 2.62], [0.29, 3.53, 4.91], [7.17, 3.04, 1.21], [7.16, 5.99, 6.37], [1.36, 8.04, 0.92], [7.08, 5.81, 9.29]], "O": [[3.5, 3.52, 10.3], [1.06, 1.47, 7.87], [2.44, 10.26, 6.55], [5.78, 5.65, 4.99], [8.88, 2.17, 10.53], [5.3, 8.37, 9.89], [9.39, 8.75, 7.29], [7.26, 10.04, 6.2], [10.53, 5.13, 3.69], [8.19, 4.57, 5.02], [3.56, 1.9, 7.09], [8.84, 6.95, 5.42], [7.25, 8.81, 2.17], [2.86, 0.34, 9.25], [4.98, 5.77, 9.68], [8.13, 6.38, 2.63], [4.05, 5.86, 3.4], [4.76, 9.22, 7.49], [8.04, 5.06, 7.79], [4.48, 3.26, 4.93], [0.41, 1.31, 5.37], [2.08, 8.01, 7.9], [3.67, 7.3, 5.69], [1.68, 7.34, 2.72], [3.18, 1.38, 1.16], [9.27, 2.62, 3.83], [4.67, 9.65, 2.01], [6.15, 0.01, 3.87], [10.09, 3.27, 6.73], [4.03, 3.47, 2.47], [0.36, 7.55, 9.78], [6.76, 3.56, 3.15], [5.58, 8.04, 3.98], [2.82, 9.36, 4.06], [2.91, 1.14, 3.8], [6.55, 7.22, 7.82], [7.23, 9.64, 8.63], [2.08, 5.61, 9.01], [10.59, 6.35, 7.42], [10.07, 8.33, 1.51], [9.15, 0.78, 7.39], [0.55, 10.12, 3.7], [7.82, 4.47, 0.04], [8.7, 0.0, 4.2], [7.22, 1.97, 5.26], [1.78, 4.97, 1.62], [8.05, 7.35, 0.0], [2.2, 3.52, 5.44], [9.62, 0.69, 1.92], [5.62, 2.23, 0.73], [1.18, 2.97, 3.13], [2.11, 9.85, 1.11], [10.23, 4.22, 9.34], [0.63, 8.0, 5.41], [0.77, 1.3, 0.02], [5.88, 6.73, 1.3], [3.34, 7.09, 0.74], [3.99, 4.41, 7.42], [9.95, 3.98, 1.39], [9.45, 10.11, 10.12]], "Si": [[1.23, 6.86, 8.57], [9.82, 0.86, 0.32], [4.15, 2.73, 0.93], [9.28, 3.8, 10.52], [4.82, 7.05, 0.08], [0.57, 4.3, 2.37], [2.54, 0.83, 7.74], [8.29, 9.96, 7.45], [10.01, 7.58, 6.35], [7.84, 3.16, 4.34], [5.85, 9.27, 2.98], [2.2, 0.56, 0.13], [10.4, 1.67, 6.9], [3.58, 3.35, 6.33], [4.72, 6.83, 4.61], [5.94, 8.61, 8.39], [7.3, 0.38, 4.91], [7.41, 7.25, 1.51]]}}, "density": {"method": "The volume that VASP's r²SCAN+rVV10 gave after the learned potential's quench.", "known_error": "It was 4% from the measured density (root mean square) in 45 oxide glasses and dense films.", "g_per_cm3": 2.7}, "thermal_conductivity": {"method": "Calculated by the harmonic theory of Allen and Feldman, in r²SCAN+rVV10 without spin, by our plane-wave PAW DFT code. That relaxed the cell's atoms again at its volume, to 0.003 eV/Å, and found its force constants by perturbation theory, at 500 eV and Γ. They were interpolated to 4×4×4 wavevectors, with the long-ranged forces of the Born charges. A mode's diffusivity sums its couplings to the others by the heat flux, and we gave that sum's delta function a Gaussian's standard deviation of 1.5 meV, which is four spacings of the lower half of the modes. The modes have Bose–Einstein statistics, and the structure is frozen at every temperature. Anharmonicity, the long free paths of sound waves, any electrons' heat and a film's interfaces are left out.", "known_error": "It usually reads low, and it failed its check on films. For about 55 bulk oxide glasses at room temperature, it gave a median 0.8 of the measured value, and 0.65 to 1.1 for eight in ten. About a quarter of those were measured as diffusivities, which we multiplied by our own heat capacities. For 19 oxide and nitride films the median was 0.8 too, but that range was 0.5 to 1.6, and it predicted the changes between one laboratory's films no better than assuming none. In–Zn and In–Ga–Zn oxides read 0.45 to 0.75, and no oxide of Hf or Zr could be checked. Other temperatures are nearly unchecked, and the cold values can be much lower still, as Si₃N₄'s was at 100 K.", "at_300_k_w_per_m_k": 1.08, "along_x_y_and_z_at_300_k_w_per_m_k": [1.03, 1.04, 1.17], "by_temperature_w_per_m_k": {"100 K": 0.48, "150 K": 0.709, "200 K": 0.873, "250 K": 0.992, "300 K": 1.08, "400 K": 1.2, "500 K": 1.27, "600 K": 1.31}}, "dielectric_response": {"method": "Perturbation theory in r²SCAN+rVV10 by our DFT code, on a shifted 2×2×2 mesh, with the ions' part from the harmonic modes at Γ. One soft mode can dominate that part in a cell.", "known_error": "These weren't themselves checked against measurements. In 356 oxide cells both constants were a median 2% above those of a method in VASP, whose static constant erred by about 25% against measured oxides. That one was 1.6 to 1.8 times too high for five of nine films with much La or Zr, and only 0.4 to 0.6 of the four highest measured constants, those of Nb₂O₅, SrTa₂O₆, LaLuO₃ and a bismuth borate.", "electronic_dielectric_constant": 2.49, "static_dielectric_constant": 5.56, "mean_born_charges_e": {"Al": 2.74, "Mg": 1.99, "O": -1.7, "Si": 3.17}}, "run_times": ["r²SCAN+rVV10 relaxation, perturbation theory with a field and Allen–Feldman sums in our DFT code (96 atoms): 331 s on 16 vCPUs (AMD EPYC)."]}